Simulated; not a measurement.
{"formula": "NdRh3Si2", "space_group": "P6/mmm", "property": "electric field gradients and quadrupole couplings", "method": {"name": "r²SCAN", "program": "our DFT code", "known_error": "In our tests on 74 crystals, 83 quadrupole couplings of various elements lay typically 10% from the measured ones, and within 25% four times in five, though small ones can be far off."}, "notes": ["The gradients are for atoms at rest. Vzz is the tensor's principal value of largest size.", "In our tests on five metals of lanthanides with 4f in the core, each relaxed in both codes, our DFT code's and VASP's gradients at atoms other than the lanthanide and Pt differed by up to a quarter, and small ones and their asymmetries by more.", "The remaining notes are on the crystal's structure and ground state.", "A real form can lie above another if it is made at high pressure or temperature. DFT can also misrank two forms, as r²SCAN puts rutile above anatase, and hcp Co above bcc.", "Nd is calculated as trivalent, with its 4f electrons held in the core, so their moment and levels are left out. Its PAW file is pslibrary's, regenerated with an added f projector that was set by agreement with VASP."], "caution": "Some of these results are doubtful; see the notes after them.", "values": {"sites": {"Nd": {"Vzz_1e21_V_per_m2": null}, "Rh": {"Vzz_1e21_V_per_m2": 3.45, "asymmetry": 0.25, "Vzz_axis": "along c"}, "Si": {"Vzz_1e21_V_per_m2": -3.58, "asymmetry": 0.0}}}, "structure": {"cell": {"a": 5.569, "c": 3.64}, "sites": [["Nd", "1a", 0, 0, 0], ["Rh", "3g", 0.5, 0, 0.5], ["Si", "2c", "1/3", "2/3", 0]], "relaxed_in": "r²SCAN", "starting_structure": "a calculated one from the Materials Project"}, "ground_state": {"method": "r²SCAN", "program": "our DFT code", "energy_above_hull_meV_per_atom": 42, "magnetic_order_without_4f_moments": "none"}, "notes_on_the_results": {"notes": ["In 10²¹ V/m², Vzz comes out as +10.4 (asymmetry 0.00) at Nd. That isn't given as a value, since the 4f electrons are frozen as a round shell, which leaves out their own gradient.", "At Rh, a coarser mesh of k-points changes the gradient by 9%.", "By Löwdin's projections, Rh's d orbitals hold 8.39 electrons, and dxy + dx²−y² − (dxz + dyz)/2 − dz² is −0.03, with z along the axis of Vzz. These counts move charge from anions to cations, so they compare only between sites with like neighbours, and to about 0.03 electron. A positive imbalance makes Vzz more positive, but uneven p orbitals, which aren't counted, often outweigh it.", "At Si, a coarser mesh of k-points may change the gradient by up to a quarter, or by 0.04 × 10²¹ V/m² where it is small.", "The remaining notes are on the crystal's structure and ground state.", "The crystal lies 42 meV per atom above another structure of this formula, one from the Materials Project in space group Imma."]}, "run_times": {"this_property": ["Our DFT code, r²SCAN single point with electric field gradients, 2 runs (6 atoms): 17 s (2,592 k-points) and 28 s (4,950 k-points) on 4 vCPUs (AMD EPYC).", "Our DFT code, r²SCAN single point (6 atoms, 1,134 k-points): 15 s on 4 vCPUs (AMD EPYC).", "Together these used 4.0 vCPU-minutes."]}}